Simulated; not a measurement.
{"formula": "BaPt2GeSi", "space_group": "P4/nmm", "property": "optical response and colour of a metal", "method": {"name": "r²SCAN", "program": "dft", "known_error": "In our tests on 21 metals, its reflectance near 633 nm missed the measured one by 4 percentage points in the median, but by 19 to 28 in copper, TiN and AuAl₂, and in an earlier test by 38 in VN."}, "notes": ["The spectrum is that of independent particles, without local fields or spin–orbit coupling. The free electrons' damping isn't calculated, but taken as 0.1 eV. The transitions between bands are smeared by 0.1 eV, and their lifetimes, which would smooth peaks and dips, are left out.", "A reflectance is a flat surface's at normal incidence, and the colour is that of its mirror reflection in daylight. They and ε are means over polarisations. The film is free-standing and has that mean ε, and the sunlight is AM1.5G. The sphere is far smaller than the wavelength, and a value for a range is a mean over photon energy.", "The lowest plasmon is taken as the first energy at which ε₁ rises through zero with an ε₂ under 2, or under 5 if that zero is sharp. The strongest peak of energy loss can lie far higher. Over 8 eV ε₁ often grazes zero, so the plasmon can be many eV wide, and another zero could have counted. Its energy hasn't been tested against measurement."], "values": {"unscreened_plasma_energy_of_free_electrons_eV": 4.51, "least_unscreened_plasma_energy_over_polarisations_eV": 2.5, "polarisation_of_plasmon_and_onset": "across c", "lowest_plasmon_eV": 12.72, "interband_onset_eV": null, "reflectance_percent": {"450 nm": 51, "550 nm": 61, "633 nm": 60, "650 nm": 61}, "permittivity_at_633_nm": {"ε1": -8.2, "ε2": 15}, "interband_ε2": {"0.5 eV": 52, "0.75 eV": 52, "1 eV": 37, "1.25 eV": 22, "1.5 eV": 26, "2 eV": 14, "3 eV": 5.4, "5 eV": 6.7}, "plasmonic_quality_−ε1/ε2_at_633_nm": 0.54, "colour_CIELAB": {"L*": 82, "a*": -3, "b*": 9, "C*": 10}, "sunlight_absorbed_by_an_opaque_piece_percent": 37, "daylight_through_a_10_nm_film_percent": 32, "width_of_hyperbolic_range_eV": 0.0, "absorption_of_a_small_sphere_in_water_um2_per_um3": {"400 to 700 nm": 28, "700 to 1350 nm": 5.0}, "mean_interband_ε2_from_800_to_2500_nm": 37}, "structure": {"origin_choice": 2, "cell": {"a": 4.487, "c": 10.011}, "sites": [["Ba", "2c", 0.25, 0.25, 0.2534], ["Pt", "2a", 0.75, 0.25, 0], ["Pt", "2c", 0.25, 0.25, 0.6327], ["Ge", "2b", 0.75, 0.25, 0.5], ["Si", "2c", 0.25, 0.25, 0.8848]], "relaxed_in": "r²SCAN", "starting_structure": "a calculated one from the Open Quantum Materials Database"}, "ground_state": {"method": "r²SCAN", "program": "dft", "energy_above_hull_meV_per_atom": 102, "magnetic_order": "none"}, "notes_on_the_results": {"notes": ["The free electrons' plasma energy is 4.51 eV (5.2 across c and 2.5 along c). The plasmon is given for light polarised across c, where the crystal conducts best. That polarisation's ε₁ first rises through zero at 3.65 eV, but with an ε₂ of 6.4 that is too damped to count as a plasmon. The lowest zero that is sharp, or has little loss, is the plasmon at 12.72 eV.", "Up to 8 eV, the mean ε₂ of the transitions between bands has a local peak of 8.2 at 5.6 eV. For light polarised across c, the ε₂ of the transitions between bands is already over 1 at 0.3 eV, the lowest energy that is looked at, so no onset is given. A clear window, in which it stays under 1 just above the plasmon, is looked for only where the plasmon lies under 5 eV.", "At 633 nm, by axis, ε is −4.0 + 13i across c and −16 + 20i along c. Depending on the polarisation, it reflects 54% across c and 72% along c, a contrast of 18 points.", "Between 0.5 and 5 eV, a small sphere of it in water absorbs with its most prominent peak at 2.88 eV, where its cross-section for each volume is 50 μm² per μm³ and ε is −0.92 + 4.0i for the polarisation that absorbs most. The sphere's plasmon needs ε₁ near −3.5 and a small ε₂.", "From 2.95 eV to 3.65 eV, ε₁ is negative for one polarisation and positive for another, and that is the widest of several such stretches. But to count as hyperbolic it has to be larger in size than ε₂ in both, and no such range is 0.05 eV wide. Within that stretch it comes nearest at 3.03 eV, where ε is −1.3 + 6.2i across c and 0.92 + 4.2i along c."]}, "run_times": {"this_property": ["r²SCAN single point with independent-particle optics (10 atoms, 294 k-points, 147-point k-mesh for the optics, 156 bands, k·p interpolation between the k-points): 64 s on 4 vCPUs (AMD EPYC)."]}}